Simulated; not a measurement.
{"step": "MoCl* → Mo* + Cl*", "covered_by": "Si*, 9 in the cell, or 7.3 a nm²", "face": "tetragonal MoSi₂(112)", "about": "Part of a network of reactions for the thermal atomic layer deposition of MoSi2 on itself. The slab was cut from the crystal at rev-vdW-DF2's lattice (a = 3.215, c = 7.867 Å), and is 8.3 Å thick, with its lowest 57% of atoms held and Si outermost. In rev-vdW-DF2 it had the lowest surface energy of 19 endings of 9 low-index faces that aren't polar, each in its smallest cell, at chemical potentials midway between those of the film's equilibria with its two neighbouring solids. In rev-vdW-DF2's tests of this slab with Cl, CO and an adatom, a finer k-mesh than the energies' moved an energy of adsorption by up to 0.02 eV (1.8%), a wider cell (where the site was the same) by 0.03 eV (2.3%), and more held layers by 0.09 eV (7.4%), where the percentages are of those energies' mean size. Its outer atoms shift off their symmetric places, in patterns that lie within 0.02 eV a cell of one another. The film is taken to be this form of the crystal, though it may grow in another, or be amorphous.", "method": "Plane-wave PAW DFT in our DFT code. rev-vdW-DF2 made the structures and vibrations, from starts that learned potentials proposed, and r²SCAN+rVV10, optB88-vdW and RPBE are single points on those structures. optB88-vdW is close kin to rev-vdW-DF2, so their agreement shows little. RPBE has no dispersion, so it binds large fragments too weakly, to the slab and to each other. A star marks what is adsorbed. Energies are electronic, with no zero-point energy unless they say so. PET-MAD ran with D3 dispersion. The slab is Mo24Si60, with its lowest 48 atoms held, in a cell of 1.24 nm² by 25 Å, with a dipole correction. Its k-mesh is 2×2 shifted for structures and 3×3 for energies, which are extrapolated from a Gaussian smearing of 0.2 eV. Each energy had a search for lower electronic states. rev-vdW-DF2's also tested for a magnet, and the other methods have spin only where it found one. In a bond or a structure the slab's atoms are marked (s) and the layer's (l), and z is from the slab's highest atom under the layer alone. Atoms count as bonded within 1.22 times the sum of their covalent radii plus 0.1 Å, and hollows of different stacking aren't told apart. Wavenumbers are with the slab held still, so by the reduced mass the stretch of a bond to one of its atoms is too low, by up to about half where that atom is much the lighter. The layer is held still too, so the stretch of a heavy atom's bond to one of its light atoms can be several times too low. The layer serves as the surface. Its atoms stay near their places in the lowest arrangement found in which all touch the slab, and none of the slab's moves by over about 1.8 Å. Each energy is taken against that layer alone. Whatever the equation names is added to the whole layer. Whether such a layer would form, or last at a process's temperature, isn't tested here. Each reactant and product is at its lowest found, in a cell of its own with the whole layer.", "the_layer_alone_in_rev-vdW-DF2": {"copies_by_their_bonds": {"Si to 1 Mo and 3 Si": 4, "Si to 1 Mo and 1 Si": 2, "Si to 1 Mo and 2 Si": 2, "Si to 2 Mo and 5 Si": 1}, "contacts_of_bonding_length_between_copies": {"Si–Si": 6}, "it_rebuilds_the_face": "It moves atoms of the slab by up to about 1.8 Å."}, "search": "The learned potential PET-MAD began 18 scans and 40 guesses with the bonds half made, and refined the lowest. DFT tried 2 of its lowest paths, and a lower one may exist. Moves between sites are taken to be faster than the step.", "known_errors": ["Against 15 barriers of small molecules on Ru, Rh, Ir and NiAl, derived from measurements (three are those of functionals that match molecular beams, one of them RPBE), the mean absolute error was 0.41 eV (46% of the mean size) in rev-vdW-DF2, 0.50 (55%) in r²SCAN+rVV10, 0.35 (39%) in optB88-vdW and 0.16 (18%) in RPBE. On average rev-vdW-DF2 put the 7 from the gas 0.56 eV (77%) too low, the 5 splittings on the surface 0.29 eV (31%) too low and the 3 recombinations 0.28 eV (22%) too high. In rev-vdW-DF2, 29 differences between them of over 0.2 eV (0.87 on average) were 58% off, and 86% had the right sign. So rev-vdW-DF2 missed our pass mark (0.2 eV and 25%, with differences under 50% off and 85% right in sign). RPBE met it. Trends between faces are barely tested. No measured case had a halogen, a precursor or a large ligand, or was on Mo or a silicide.", "In all 26 whole reactions that were checked against tabulated enthalpies (of metal halides, carbonyls and RuO₄), all four methods put the way from the gaseous precursor to the film too far uphill, by a mean 1.6 to 1.9 eV a molecule (47% to 57% of the mean size). Their spread doesn't show this error, and how it's shared among the steps is unknown.", "That check is of clean faces. Among spectators only two values were checked, water's binding among O on Ru and CO's barrier to burning among O on Rh (with 0.44 of a layer, against the measured 0.5), and the mean absolute error was 0.18 eV (20% of the mean size) in rev-vdW-DF2, 0.33 (37%) in r²SCAN+rVV10, 0.18 (21%) in optB88-vdW and 0.27 (30%) in RPBE. These are too few for a pass.", "A lower arrangement may exist. A fragment that is no step's reactant has seldom had such a start.", "Of 161 random states and tops on covered faces, a search twice as long from another seed found one lower by over 0.1 eV for 29 (18%), by 1.12 eV at most, and only a higher one for 25. It found one for 1 of the 2 that had none.", "In 14 random cases with no spin in the narrower cells, VASP's r²SCAN+rVV10 gave the saddles' heights over their two ends within 0.008 eV of this program's on average (1.0% of their mean size), and 0.04 eV at worst."], "outcome": "The top is a saddle that was converged on DFT's forces, with a negative curvature along its mode. DFT relaxations from its two sides gave the structures before and after it. Those could stop at 0.05 eV/Å, so either may be a shelf and no true minimum.", "top_above_the_reactants_eV": {"covered": {"rev-vdW-DF2": 0.29, "r²SCAN+rVV10": 0.22, "optB88-vdW": 0.34, "RPBE": 0.37, "range": "0.15 eV, 49% of their mean size (0.12 eV without RPBE)"}, "clean": {"rev-vdW-DF2": 1.07, "r²SCAN+rVV10": 1.17, "optB88-vdW": 1.07, "RPBE": 1.15}}, "top_above_the_products_eV": {"covered": {"rev-vdW-DF2": 0.12, "r²SCAN+rVV10": 0.3, "optB88-vdW": 0.09, "RPBE": 0.36, "range": "0.27 eV, 124% of their mean size (0.21 eV without RPBE)"}, "clean": {"rev-vdW-DF2": 0.44, "r²SCAN+rVV10": 0.54, "optB88-vdW": 0.44, "RPBE": 0.53}}, "reaction_energy_eV": {"covered": {"rev-vdW-DF2": 0.17, "r²SCAN+rVV10": -0.07, "optB88-vdW": 0.24, "RPBE": 0.01, "range": "0.31 eV, 253% of their mean size (0.31 eV without RPBE)", "signs": "differ"}, "clean": {"rev-vdW-DF2": 0.62, "r²SCAN+rVV10": 0.63, "optB88-vdW": 0.62, "RPBE": 0.61}}, "rise_of_the_top_from_the_clean_face_eV": {"rev-vdW-DF2": -0.88, "r²SCAN+rVV10": -1.04, "optB88-vdW": -0.72, "RPBE": -0.51, "range": "0.53 eV, 67% of their mean size (0.32 eV without RPBE)", "signs": "agree"}, "rates": {"about": "By transition-state theory, at kT/h over the highest in free energy of the top and the two sides, with no tunnelling, diffusion or count of equivalent paths. Where two fragments meet, a constant is per site, and is to be multiplied by both coverages. The adsorbate's atoms vibrate harmonically on a rigid slab, with imaginary modes and those under 50 cm⁻¹ raised to that, which understates the entropy of what is loosely bound. They leave out the layer's own vibrations and the entropy of its arrangements.", "°C": [200, 300, 400], "forward": {"rev-vdW-DF2_zero_point_change_to_the_top_eV": -0.01, "rev-vdW-DF2_prefactor_over_the_top_at_300_°C_per_s": "1.8e+12", "log10_rate_constant_per_s": {"rev-vdW-DF2": [9.2, 9.7, 10.1], "r²SCAN+rVV10": [9.9, 10.3, 10.6], "optB88-vdW": [8.7, 9.3, 9.8], "RPBE": [8.4, 9.1, 9.6], "range": [1.5, 1.2, 1.0], "range_without_RPBE": [1.2, 1.0, 0.8]}}, "backward": {"rev-vdW-DF2_zero_point_change_to_the_top_eV": -0.01, "rev-vdW-DF2_prefactor_over_the_top_at_300_°C_per_s": "3.2e+12", "log10_rate_constant_per_s": {"rev-vdW-DF2": [11.3, 11.5, 11.7], "r²SCAN+rVV10": [9.5, 10.0, 10.4], "optB88-vdW": [11.6, 11.8, 11.9], "RPBE": [8.8, 9.5, 9.9], "range": [2.8, 2.3, 2.0], "range_without_RPBE": [2.1, 1.8, 1.5]}}}, "in_rev-vdW-DF2": {"apart": {"MoCl*": "Mo to 2 Mo and 7 Si", "Mo*": "Mo to 2 Mo and 7 Si", "Cl*": "Cl to 1 Si"}, "along_the_path": {"before": {"eV_against_the_top_on_the_structures_mesh": -0.32, "parting_Mo1–Cl2_Å": 2.39, "bonded": "Mo to 2 Mo and 7 Si"}, "top": {"eV_against_the_top_on_the_structures_mesh": 0.0, "parting_Mo1–Cl2_Å": 2.56, "bonded": "Mo to 2 Mo and 7 Si; Cl to 1 Si"}, "after": {"eV_against_the_top_on_the_structures_mesh": -0.42, "parting_Mo1–Cl2_Å": 4.24, "bonded": "Mo to 2 Mo and 7 Si; Cl to 1 Si"}}, "at_the_top": {"bonds_to_the_slab_Å": {"Mo1–Si(s)": [2.47, 2.52, 2.53, 2.56, 2.59], "Mo1–Si(l)": [2.59, 2.65], "Mo1–Mo(s)": [3.17, 3.24], "Cl2–Si(l)": [2.58]}, "own_bonds_Å": {"Mo1–Cl2": 2.56}, "bader_charge_e": -0.25, "bader_charges_e": {"Mo1": 0.31, "Cl2": -0.56}, "work_function_eV": {"the_layer_alone": 4.69, "with_it": 4.75}, "wavenumbers_cm-1": "58 91 163 209 211 234", "structure_Å": "Mo1 0.00 0.00 0.12; Cl2 -1.54 -0.85 1.98; Si(s) 0.01 0.10 -2.40; Mo(s) -0.81 2.51 -1.75; Mo(s) 2.46 -0.76 -1.74; Si(s) -1.57 -1.50 -1.16; Si(s) 1.61 1.62 -1.10; Si(s) -2.32 0.91 -0.45; Si(s) 0.71 -2.28 -0.49; Si(l) 2.29 -1.04 0.98; Si(l) 0.33 2.46 0.87; Si(l) -3.53 -1.76 0.59"}}, "doubts": ["Some of these results are doubtful; see the notes after them."], "notes_on_the_results": {"doubts": ["MoCl* moves distant atoms of the slab or the layer by up to 0.49 Å, so its energy may include a change of the face itself.", "Cl* moves an atom of the slab or the layer by 1.0 Å, so it doesn't simply lie on the face as that was cut.", "On a rigid slab the saddle has no imaginary mode, so its lowest one is left out of the rates.", "The top moves distant atoms of the slab or the layer by up to 0.67 Å, so its energy may include a change of the face itself."]}, "run_times": ["a search for a fragment's layers with the learned potential PET-MAD (113 atoms): 2,237 s on 16 vCPUs (AMD EPYC).", "anneals by molecular dynamics, and relaxations with a learned potential, and not DFT (93 atoms): 83 s on one shared H100.", "relaxations with a learned potential, and not DFT (93 atoms): 1 s on one shared H100.", "rev-vdW-DF2 relaxation of a slab in our DFT code, 5 runs (93 atoms): 57 to 79 s each on 16 vCPUs (AMD EPYC).", "rev-vdW-DF2 single point on a slab in our DFT code, with a search for lower electronic states, 3 runs (93 to 95 atoms): 21 to 811 s each on 16 vCPUs (AMD EPYC, Intel Xeon).", "a search for a fragment's poses with the learned potential PET-MAD (95 atoms): 178 s on 16 vCPUs (AMD EPYC).", "a search for a step's saddles with the learned potential PET-MAD (95 atoms): 818 s on 16 vCPUs (AMD EPYC).", "rev-vdW-DF2 search for a saddle and its ends in our DFT code, with the learned potential PET-MAD choosing the steps (95 atoms): 436 s on 16 vCPUs (AMD EPYC).", "r²SCAN+rVV10 single point on a slab in our DFT code, with a search for lower electronic states, 2 runs (93 to 95 atoms): 89 to 92 s each on 16 vCPUs (AMD EPYC).", "optB88-vdW single point on a slab in our DFT code, with a search for lower electronic states, 2 runs (93 to 95 atoms): 38 s each on 16 vCPUs (AMD EPYC).", "RPBE single point on a slab in our DFT code, with a search for lower electronic states, 2 runs (93 to 95 atoms): 24 to 66 s each on 16 vCPUs (AMD EPYC, Intel Xeon).", "rev-vdW-DF2 force constants of an adsorbate by finite differences in our DFT code (95 atoms): 175 s on 16 vCPUs (Intel Xeon)."]}